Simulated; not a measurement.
{"formula": "SrZnCoF6", "space_group": "P-31c", "property": "relaxed structure and formation energy", "method": {"name": "r²SCAN+U (U = 2.3 eV on Co)", "program": "dft", "known_error": "On oxides and halides with a U in our tests, it missed measured formation enthalpies by 0.03 eV per atom and volumes by 1% on average. Its competing phases and elements may have used any of our builds. Put on one zero, their energies agreed within 0.13 meV per atom in nine of ten, but about one magnetic run in fifty ended in another state."}, "notes": ["A learned potential took the relaxation's first steps, and DFT finished it. No distortion of lower symmetry was looked for, except any that an order of spins or orbitals brings, so the crystal may be unstable against one.", "The hull is built from a list of measured and predicted phases of these elements, in the same method. Most of those were relaxed by a learned potential and then loosely by DFT, which in a few left the potential's cell as it was.", "The energies of the metals with a U, and of O₂, F₂ and Cl₂, each have a shift that is fitted to measured formation enthalpies.", "In our tests on fluorides of Cr and Co, the method favoured the metal's higher valence by about 0.2 eV per metal atom, which bears on the energy above the hull.", "The formation energy is relative to fcc Sr (ferromagnetic in r²SCAN, unlike the real metal; the moments lower that metal by about 8 meV per Sr atom), hcp Zn, Co's fitted energy and F₂'s fitted energy.", "Our list of phases has no other structure of this formula, so none was compared.", "In our tests on five chlorides and bromides, the gap in r²SCAN with a U was up to 1.5 eV too narrow. We have tested no fluoride, whose gap may be several eV too narrow.", "r²SCAN+U can choose the wrong magnetic order, or give one to a crystal that really has none."], "caution": "Some of these results are doubtful; see the notes after them.", "values": {"formation_energy_eV_per_atom": -3.054, "energy_above_hull_meV_per_atom": 21, "band_gap_eV": 4.0, "gap_is_direct": false, "least_direct_gap_eV": 4.03, "density_g_per_cm3": 4.22, "volume_Å3_per_atom": 14.24, "magnetic_order": "ferromagnetic", "kind_of_order_is_decided_in_this_method": false, "net_moment_μB_per_formula_unit": 3.0, "dimensions_of_bonding": 3, "is_polar": false, "nearest_neighbours_Å": {"Zn–F": 2.03, "Co–F": 2.04, "Sr–F": 2.44}, "neighbours": {"Sr": "6 F at 2.44 Å [SrF₆ octahedron, angles 87 to 93°]", "Zn": "6 F at 2.03 Å [ZnF₆ octahedron, angles 82 to 93°]", "Co": "6 F at 2.04 Å [CoF₆ octahedron, angles 81 to 94°]", "F": "1 Zn at 2.03 Å, 1 Co at 2.04 Å (Zn–F–Co 98°) and 1 Sr at 2.44 Å"}, "shortest_distances_of_other_pairs_Å": {"Zn–Co": 3.08}, "lowest_mixture_of_other_formulas": [{"formula": "CoF2", "space_group": "P4_2/mnm", "share_of_atoms": 0.333, "formation_energy_eV_per_atom": -2.363, "structure_is_from": "the Materials Project"}, {"formula": "SrF2", "space_group": "Fm-3m", "share_of_atoms": 0.333, "formation_energy_eV_per_atom": -4.254, "structure_is_from": "the Materials Project"}, {"formula": "ZnF2", "space_group": "P4_2/mnm", "share_of_atoms": 0.333, "formation_energy_eV_per_atom": -2.605, "structure_is_from": "the Materials Project"}], "energy_above_that_mixture_meV_per_atom": 21}, "structure": {"cell": {"a": 5.343, "c": 10.37}, "sites": [["Sr", "2b", 0, 0, 0], ["Zn", "2c", "1/3", "2/3", 0.25], ["Co", "2d", "2/3", "1/3", 0.25], ["F", "12i", -0.0018, 0.3602, 0.6434]], "relaxed_in": "r²SCAN+U (U = 2.3 eV on Co)", "before_relaxation": {"source": "a calculated one from the Alexandria database", "space_group": "P-31c", "cell": {"a": 5.421, "c": 10.459}, "sites": [["Sr", "2b", 0, 0, 0], ["Zn", "2c", "1/3", "2/3", 0.25], ["Co", "2d", "2/3", "1/3", 0.25], ["F", "12i", 0.0008, 0.3615, 0.6428]]}}, "notes_on_the_results": {"notes": ["The lowest orders that were compared lie within 1 meV per magnetic atom of each other, so in this method the crystal would order only below about 10 K, if at all, unless other pairs of spins couple more strongly.", "Through its 6 F, Sr shares corners with 6 Zn and 6 Co. Through its 6 F, Zn shares edges with 3 Co, and corners with 6 Sr. Through its 6 F, Co shares edges with 3 Zn, and corners with 6 Sr.", "The magnetic order is undecided, since the lowest states are too close to rank with confidence.", "Occupations of the d shells' natural orbitals, out of 1 for each spin, with U = 2.3 eV on Co: Co, majority 1.00 × 5 and minority 1.00 × 2, 0.09 × 2, 0.03.", "The electrons with a U may settle in several states, and this is the lowest that a search found in this cell.", "The band gap is indirect, from M to Γ. Both edges of the gap belong to the minority spin. The least direct gap within one spin lies at Γ."]}, "run_times": {"relaxation_and_ground_state": ["The learned potential PET-OMat, first guess at the structure, which DFT may not use (18 atoms): 7 s on 4 vCPUs (AMD EPYC).", "r²SCAN+U single point, 9 runs (18 atoms, spin-polarised): from 11 s (32 k-points, light settings) to 24 s (100 k-points, light settings) on 4 vCPUs (AMD EPYC), summing to 2.4 min.", "r²SCAN+U single point, 6 runs (spin-polarised): from 10 s (18 atoms, 196 k-points) to 21 s (36 atoms, 48 k-points, light settings) on 16 vCPUs (AMD EPYC), summing to 93 s.", "r²SCAN+U search for the lowest filling of the orbitals, 2 runs (18 atoms, 12 k-points, spin-polarised, light settings): 11 to 61 s each on 4 vCPUs (AMD EPYC).", "r²SCAN+U relaxation (18 atoms, 48 k-points, spin-polarised, 5 steps): 12 s on 16 vCPUs (AMD EPYC).", "r²SCAN+U single point (18 atoms, 48 k-points, light settings): 17 s on 4 vCPUs (AMD EPYC).", "r²SCAN+U single point with band energies, 2 runs (18 atoms, 196 k-points, spin-polarised): 14 s (bands at 21 k-points) and 20 s (bands at 37 k-points) on 16 vCPUs (AMD EPYC).", "Together these used 53 vCPU-minutes."]}}